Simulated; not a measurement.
{"formula": "Ca6Zn2N", "space_group": "Fm-3m", "property": "plasma frequency and Fermi velocity", "method": {"name": "r²SCAN", "program": "The DFT code and BoltzTraP2 26.3.1", "known_error": "In our tests on 28 metals, its plasma frequencies missed the measured ones by 13% in the median and were mostly too high, most of all in the magnets Fe and FeSn, at 1.7 and 2.6 times the measured."}, "notes": ["BoltzTraP2 interpolated the bands from 220 irreducible k-points. The sums over the Fermi surface are at 300 K, without spin–orbit coupling. The plasma frequency is Drude's, unscreened. All electrons are taken to have one mean free path λ, which isn't calculated. Correlations that make electrons heavier are left out.", "These are the figures of the magnetic order that is given, and can change much with that order."], "caution": "The crystal's structure or ground state is in some doubt; see the notes after the results.", "values": {"plasma_frequency_eV": 3.51, "rms_fermi_velocity_1e5_m_per_s": 4.64, "resistivity_times_mean_free_path_1e-16_ohm_m2": 19.6, "spin_polarisation_of_current_percent": -16}, "structure": {"cell": {"a": 9.937}, "sites": [["Ca", "24e", 0.2389, 0, 0], ["Zn", "8c", 0.25, 0.25, 0.25], ["N", "4a", 0, 0, 0]], "relaxed_in": "r²SCAN", "starting_structure": "a calculated one from the Alexandria database"}, "ground_state": {"method": "r²SCAN", "program": "dft", "energy_above_hull_meV_per_atom": 33, "magnetic_order": "ferromagnetic", "kind_of_order_is_decided_in_this_method": false}, "notes_on_the_results": {"notes": ["The mean plasma frequency is 2.27 eV for the majority spin and 2.68 eV for the minority spin, which add in squares. In these sums the two spins have 0.33 and 0.27 states per eV and atom, with root-mean-square velocities of 4.06 and 5.26 × 10⁵ m/s. With one relaxation time, the current's spin polarisation is 16%, in favour of the minority spin.", "The remaining notes are on the crystal's structure and ground state.", "The magnetic order is undecided, since no order with opposed spins was tried. DFT often gives a metal weak moments that the real one lacks, so this one's may not be real."]}, "run_times": {"this_property": ["r²SCAN single point with band energies (9 atoms, 7×7×7 k-mesh, bands at 20 k-points, spin-polarised): 21 s on 4 vCPUs (AMD EPYC).", "r²SCAN single point with band energies, 6 runs (9 atoms, 7×7×7 k-mesh, spin-polarised): from 12 s (bands at 84 k-points) to 25 s (bands at 320 k-points) on 16 vCPUs (AMD EPYC), summing to 1.8 min.", "BoltzTraP2, band interpolation and Boltzmann transport, 4 runs (9 atoms): from 7 s (13 bands, 45 irreducible k-points) to 11 s (13 bands, 220 irreducible k-points) on 4 vCPUs (AMD EPYC), summing to 33 s.", "Together these used 33 vCPU-minutes."]}}